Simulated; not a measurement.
{"material": "amorphous SiO₂/largely crystalline HfO₂ with an oxide layer of 75% Sn and 25% Y", "family": "dipole layers between amorphous silica and largely crystalline hafnia", "design": {"dopant": "Sn", "codopant": "Y", "share": 25}, "added_cations_1e14_per_cm2": {"Sn": 5.44, "Y": 1.81}, "method": "Learned potentials made this structure. NEP89 quenched the two films, and PET-MAD relaxed them, and then, with every mass set to 25 u, melted the middle of the stack at 5000 K, held it at 3200 K for 4.5 ps, cooled it to 1400 K in 9 ps and then to 100 K, and relaxed it. r²SCAN at 500 eV (PAW, Γ point, dipole correction) then relaxed it for up to 12 steps, towards 0.12 eV/Å. Atoms tagged 0 stayed where the potentials put them, and those tagged 2 moved as one body. The undoped stacks' and crystalline oxides' values were calculated beforehand in the DFT code, with the same PAW files. A threshold shift is the vacuum step of a blank, which is the same stack with a layer of HfO₂, less this stack's.", "check_against_measurements": "This method missed its check: for six elements, differences between mean shifts were 0.32 V off, where 0.25 was allowed and predicting no change gives 0.44. That supports a large change's direction, and not its size. The other quantities are unchecked. No measured shift was compared for Sn. Measured with Y alone, in other stacks: −0.14 V for 0.1 nm of its oxide, and −0.22 V for 0.7 nm (Zheng et al., IEEE Transactions on Electron Devices, 2022).", "limits": "There is no silicon channel, gate metal or fixed charge, and the layer was put at the interface by hand. The potentials have no explicit long-range electrostatics. PET-MAD's energies favour large dipoles more than r²SCAN's do, so it probably exaggerates differences between layers. The slab's free faces can set its gap. The melt's height is fixed by an assumed volume for each oxide, which the added thickness mostly repeats.", "note": "This is one small glass. Its step scatters from glass to glass by 0.6 to 1.2 V, depending on the layer, so only the mean of many is a prediction. A state's shares are as the DFT code divides it among the atoms, and another division would give other shares.", "zero_of_the_shifts": "The blank only adds HfO₂ to HfO₂, which should shift nothing, yet its vacuum step lies 0.26 ± 0.05 V from that of the stack with no layer, for an unknown cause. So the zero of these shifts is unsure by about that much, and those from the blank were mostly more negative than the measured ones. This layer's mean shift is negative from the blank and positive from the stack with no layer, so the calculation doesn't show which way it moves a threshold.", "threshold_shift_of_all_cells_V": {"mean": -0.056, "standard_error": 0.067, "cells": 123, "mean_from_the_stack_with_no_layer": 0.187}, "r2SCAN": {"vacuum_step_hafnia_less_silica_eV": -1.567, "slab_gap_eV": 2.754, "highest_filled_state_shares": {"Si": 0.0, "O": 0.95, "Hf": 0.05, "Y": 0.0, "Sn": 0.0}, "lowest_empty_state_shares": {"Si": 0.04, "O": 0.61, "Hf": 0.01, "Y": 0.02, "Sn": 0.32}, "threshold_shift_V": -0.365, "largest_force_left_eV_per_angstrom": 0.083, "dopants": {"Sn": {"effective_coordination_number": 4.85, "oxygen_bond_angstrom": 2.02, "share_of_its_oxygens_on_Si": 0.64, "share_of_its_oxygens_on_Hf": 0.23}, "Y": {"effective_coordination_number": 5.0, "oxygen_bond_angstrom": 2.246, "share_of_its_oxygens_on_Si": 0.2, "share_of_its_oxygens_on_Hf": 0.5}}, "Si_O_Si_bridges": 40, "oxygens_on_one_Si": 16, "O_O_bonds": 0}, "structure_from_the_learned_potentials": {"cell_angstrom": [10.5, 10.5, 29.0], "elements": "Si O O O O Si Si O O O Si O Si O O Si Si O Si Si O O O O O O O Si O O Si O O O O O O O Si O Si Si O O Si O Si O O O O Si O O O O Si O O O Si O O Si O O Si O O Si Si Si O Hf Hf O O O O O O O O Hf O Hf O O O O O Hf O Hf O Hf O O O O O Hf Hf O O Hf Hf O O O O O Hf Hf O O O O Hf Hf O O O O Hf Hf O O O O Hf Hf O O Hf Hf O Hf Hf O O O Hf O Y Y Sn Sn Sn O O O O O Sn Sn O O O O Sn O O O O O O", "tags": "00000101101101110010101010110010110000110110010101101101111000011010010022122212111111222121212112212111221211122211112212211211122222211221221111111111111111111111111", "positions_angstrom": [[2.89, 8.423, 5.736], [7.888, 6.806, 6.084], [8.286, 2.009, 7.063], [9.665, 8.575, 5.588], [4.387, 8.602, 5.161], [10.4, 3.863, 14.412], [6.776, 9.222, 8.618], [4.178, 0.561, 11.591], [10.477, 4.452, 12.897], [8.072, 8.752, 7.754], [1.534, 8.931, 13.832], [9.069, 4.993, 10.786], [1.938, 3.24, 6.803], [7.587, 10.412, 9.367], [8.636, 10.139, 14.805], [8.312, 5.983, 9.772], [1.843, 8.073, 8.277], [3.144, 2.26, 6.324], [7.794, 8.057, 11.964], [1.388, 6.0, 6.278], [6.521, 1.774, 10.451], [4.971, 0.527, 5.571], [7.306, 9.614, 11.738], [1.742, 9.541, 5.379], [6.703, 5.718, 9.731], [8.966, 5.626, 8.273], [8.479, 7.468, 10.564], [9.137, 8.583, 14.772], [0.643, 9.047, 7.736], [0.4, 2.81, 6.499], [1.048, 2.356, 9.316], [2.182, 4.626, 6.04], [3.64, 6.496, 11.263], [8.648, 7.771, 16.088], [7.006, 9.18, 5.326], [5.868, 2.868, 6.015], [1.496, 6.551, 7.81], [10.315, 5.756, 5.981], [2.114, 7.105, 11.178], [5.872, 8.437, 9.695], [8.16, 8.385, 6.16], [7.517, 0.53, 10.857], [9.292, 4.579, 15.305], [10.125, 0.452, 6.108], [8.85, 5.644, 6.649], [2.178, 1.376, 9.951], [0.329, 9.528, 6.198], [2.043, 8.09, 9.876], [4.987, 1.571, 8.075], [10.204, 2.21, 14.205], [1.092, 5.865, 11.018], [9.874, 1.693, 7.08], [1.445, 10.482, 13.471], [4.875, 8.908, 12.984], [2.157, 7.042, 5.301], [6.53, 7.059, 12.32], [4.823, 0.029, 12.969], [0.412, 3.284, 10.468], [6.183, 0.858, 13.412], [5.635, 9.435, 7.491], [4.702, 1.822, 6.482], [6.578, 3.609, 8.377], [3.113, 8.473, 7.353], [0.055, 4.63, 11.303], [1.446, 3.793, 14.991], [1.97, 3.516, 8.388], [3.298, 1.865, 11.054], [10.328, 1.296, 8.565], [8.047, 4.34, 6.185], [5.637, 2.498, 9.282], [7.188, 3.207, 6.907], [5.518, 9.542, 5.878], [3.508, 2.171, 22.011], [0.007, 0.7, 23.404], [1.712, 7.613, 18.546], [7.003, 2.17, 22.016], [5.252, 4.658, 23.781], [5.258, 7.099, 23.832], [5.114, 8.775, 20.016], [5.259, 9.907, 23.778], [2.499, 2.469, 12.31], [5.262, 6.108, 19.751], [8.822, 8.806, 20.106], [3.534, 10.361, 19.777], [5.372, 0.799, 19.909], [0.008, 5.035, 19.667], [0.004, 4.698, 21.824], [0.002, 7.422, 22.019], [0.013, 9.949, 21.82], [2.145, 1.167, 16.14], [1.76, 9.904, 23.775], [5.338, 7.633, 18.297], [3.505, 4.699, 21.826], [3.479, 4.999, 19.624], [0.005, 2.173, 22.018], [7.017, 5.017, 19.625], [1.762, 8.8, 20.184], [3.506, 7.419, 22.022], [8.753, 4.658, 23.78], [8.707, 6.138, 19.67], [7.01, 7.417, 22.013], [1.68, 2.302, 18.503], [8.846, 7.663, 18.173], [0.127, 6.409, 18.086], [1.76, 1.846, 23.828], [3.508, 0.7, 23.403], [5.46, 2.221, 18.301], [8.752, 7.102, 23.839], [1.727, 0.849, 19.994], [8.813, 0.856, 20.132], [8.758, 3.627, 20.236], [3.512, 9.944, 21.821], [7.006, 5.952, 23.408], [8.754, 3.288, 22.306], [5.256, 3.575, 19.908], [5.003, 8.613, 16.315], [10.493, 3.624, 18.259], [7.432, 3.74, 18.071], [7.004, 0.702, 23.407], [8.755, 8.538, 22.304], [1.8, 6.124, 19.961], [1.753, 4.654, 23.78], [8.76, 9.911, 23.772], [2.982, 3.929, 17.974], [8.884, 2.311, 18.7], [1.755, 8.535, 22.304], [3.462, 6.576, 17.959], [0.05, 8.886, 18.154], [7.066, 8.821, 18.263], [5.253, 1.851, 23.834], [5.255, 3.29, 22.306], [5.258, 8.536, 22.305], [1.749, 7.096, 23.834], [7.006, 9.948, 21.823], [0.001, 5.95, 23.41], [7.103, 10.21, 19.717], [3.552, 1.437, 18.417], [1.756, 3.288, 22.304], [3.503, 5.95, 23.411], [1.782, 3.553, 20.173], [8.754, 1.85, 23.833], [7.007, 4.695, 21.825], [0.007, 10.194, 19.718], [7.221, 1.201, 18.234], [3.418, 4.567, 15.951], [7.303, 4.786, 16.092], [2.083, 1.814, 14.176], [8.448, 1.282, 13.764], [5.479, 2.053, 15.008], [10.473, 1.133, 18.203], [8.641, 1.254, 11.794], [7.38, 2.666, 14.833], [2.77, 8.582, 14.938], [8.663, 7.962, 13.319], [3.558, 10.224, 16.306], [5.449, 6.852, 10.697], [4.331, 2.892, 10.235], [6.89, 6.298, 17.792], [5.212, 0.868, 16.58], [4.969, 5.934, 15.02], [4.652, 7.772, 14.566], [3.842, 3.008, 14.506], [0.256, 8.442, 14.679], [1.825, 7.961, 12.536], [3.93, 0.452, 14.288], [3.135, 9.263, 18.043], [5.386, 3.545, 16.556]]}, "structure_after_r2SCAN": {"cell_angstrom": [10.5, 10.5, 29.0], "elements": "Si O O O O Si Si O O O Si O Si O O Si Si O Si Si O O O O O O O Si O O Si O O O O O O O Si O Si Si O O Si O Si O O O O Si O O O O Si O O O Si O O Si O O Si O O Si Si Si O Hf Hf O O O O O O O O Hf O Hf O O O O O Hf O Hf O Hf O O O O O Hf Hf O O Hf Hf O O O O O Hf Hf O O O O Hf Hf O O O O Hf Hf O O O O Hf Hf O O Hf Hf O Hf Hf O O O Hf O Y Y Sn Sn Sn O O O O O Sn Sn O O O O Sn O O O O O O", "tags": "00000101101101110010101010110010110000110110010101101101111000011010010022122212111111222121212112212111221211122211112212211211122222211221221111111111111111111111111", "positions_angstrom": [[2.89, 8.423, 5.736], [7.888, 6.806, 6.084], [8.286, 2.009, 7.063], [9.665, 8.575, 5.588], [4.387, 8.602, 5.161], [10.763, 3.85, 14.285], [6.776, 9.222, 8.618], [4.219, 0.532, 11.212], [10.701, 4.483, 12.801], [8.072, 8.752, 7.754], [1.865, 8.882, 13.685], [9.178, 5.026, 10.804], [1.938, 3.24, 6.803], [7.521, 10.487, 9.289], [9.0, 10.09, 14.516], [8.375, 5.946, 9.767], [1.843, 8.073, 8.277], [3.144, 2.26, 6.324], [8.107, 8.117, 11.82], [1.388, 6.0, 6.278], [6.624, 1.876, 10.422], [4.971, 0.527, 5.571], [7.636, 9.644, 11.616], [1.742, 9.541, 5.379], [6.774, 5.662, 9.878], [8.966, 5.626, 8.273], [8.581, 7.473, 10.393], [9.534, 8.538, 14.49], [0.643, 9.047, 7.736], [0.4, 2.81, 6.499], [1.046, 2.335, 9.257], [2.182, 4.626, 6.04], [3.791, 6.414, 11.201], [8.926, 7.628, 15.661], [7.006, 9.18, 5.326], [5.868, 2.868, 6.015], [1.496, 6.551, 7.81], [10.315, 5.756, 5.981], [2.265, 7.026, 11.085], [5.92, 8.442, 9.718], [8.16, 8.385, 6.16], [7.63, 0.614, 10.774], [9.648, 4.483, 15.205], [10.125, 0.452, 6.108], [8.85, 5.644, 6.649], [2.207, 1.334, 9.76], [0.329, 9.528, 6.198], [2.142, 8.077, 9.851], [4.987, 1.571, 8.075], [10.625, 2.18, 14.034], [1.259, 5.791, 10.844], [9.874, 1.693, 7.08], [1.668, 10.417, 13.289], [4.947, 8.875, 12.473], [2.157, 7.042, 5.301], [6.81, 7.2, 12.377], [4.942, -0.0, 12.535], [0.416, 3.236, 10.421], [6.325, 0.814, 12.882], [5.635, 9.435, 7.491], [4.702, 1.822, 6.482], [6.578, 3.609, 8.377], [3.113, 8.473, 7.353], [0.187, 4.624, 11.211], [1.815, 3.789, 14.782], [1.97, 3.516, 8.388], [3.335, 1.858, 10.819], [10.328, 1.296, 8.565], [8.047, 4.34, 6.185], [5.676, 2.511, 9.252], [7.188, 3.207, 6.907], [5.518, 9.542, 5.878], [3.986, 2.151, 21.444], [0.486, 0.68, 22.837], [2.178, 7.557, 17.991], [7.482, 2.15, 21.449], [5.731, 4.638, 23.214], [5.737, 7.079, 23.265], [5.585, 8.772, 19.5], [5.738, 9.887, 23.21], [2.527, 2.436, 12.071], [5.683, 6.102, 19.249], [9.304, 8.778, 19.556], [4.037, 10.362, 19.251], [5.894, 0.796, 19.358], [0.491, 4.964, 19.11], [0.483, 4.678, 21.257], [0.48, 7.402, 21.452], [0.491, 9.93, 21.253], [2.573, 1.149, 15.854], [2.238, 9.885, 23.208], [5.767, 7.618, 17.805], [3.983, 4.679, 21.259], [3.932, 4.942, 19.091], [0.484, 2.153, 21.451], [7.44, 4.98, 19.099], [2.234, 8.774, 19.61], [3.984, 7.4, 21.454], [9.232, 4.638, 23.213], [9.162, 6.077, 19.137], [7.488, 7.398, 21.446], [2.155, 2.224, 17.88], [9.305, 7.592, 17.721], [0.59, 6.352, 17.557], [2.238, 1.826, 23.261], [3.987, 0.68, 22.836], [5.986, 2.195, 17.745], [9.23, 7.082, 23.272], [2.197, 0.815, 19.388], [9.294, 0.835, 19.56], [9.24, 3.586, 19.66], [3.99, 9.924, 21.254], [7.484, 5.932, 22.841], [9.232, 3.268, 21.739], [5.715, 3.554, 19.37], [5.573, 8.65, 15.779], [10.981, 3.56, 17.706], [7.793, 3.666, 17.564], [7.483, 0.682, 22.84], [9.234, 8.518, 21.737], [2.276, 6.099, 19.402], [2.232, 4.634, 23.213], [9.238, 9.891, 23.205], [3.441, 3.88, 17.44], [9.349, 2.275, 18.12], [2.233, 8.516, 21.737], [3.922, 6.519, 17.355], [0.507, 8.824, 17.606], [7.517, 8.752, 17.766], [5.732, 1.831, 23.267], [5.733, 3.27, 21.739], [5.737, 8.516, 21.738], [2.228, 7.077, 23.267], [7.485, 9.928, 21.256], [0.479, 5.93, 22.842], [7.593, 10.186, 19.158], [4.075, 1.412, 17.9], [2.235, 3.268, 21.737], [3.981, 5.93, 22.844], [2.256, 3.528, 19.612], [9.232, 1.831, 23.266], [7.485, 4.676, 21.258], [0.488, 10.163, 19.141], [7.715, 1.126, 17.631], [3.828, 4.636, 15.488], [7.603, 4.853, 15.62], [2.352, 1.776, 13.926], [8.944, 1.24, 13.492], [5.827, 2.102, 14.438], [10.912, 1.07, 17.613], [8.899, 1.309, 11.534], [7.749, 2.628, 14.291], [3.207, 8.541, 14.646], [9.194, 7.967, 12.985], [4.049, 10.21, 15.858], [5.597, 6.906, 10.789], [4.364, 2.953, 10.14], [7.279, 6.239, 17.322], [5.674, 0.893, 16.004], [5.43, 5.914, 14.551], [5.161, 7.761, 14.099], [4.145, 3.002, 14.035], [0.642, 8.408, 14.622], [1.978, 7.838, 12.442], [4.135, 0.419, 13.889], [3.715, 9.191, 17.552], [5.789, 3.549, 16.001]]}, "run_times": ["melt and quench of 2 cells with the learned potential PET-MAD, 64 runs (167 atoms): 2,192 to 5,399 s each on 4 vCPUs (AMD EPYC, Intel Xeon).", "r²SCAN relaxation, 127 runs (167 atoms): 117 to 1,279 s each on 16 vCPUs (AMD EPYC, Intel Xeon).", "HSE06 single point, 4 runs (167 atoms): 496 to 995 s each on 16 vCPUs (AMD EPYC, Intel Xeon)."]}